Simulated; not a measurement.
{"formula": "HgSb4Se7", "space_group": "P-3m1", "property": "refractive index and optical absorption", "method": {"name": "r²SCAN+rVV10 by independent particles, moved to HSE06's gap, without excitons, local fields, phonons or spin–orbit coupling", "program": "dft"}, "notes": ["The remaining notes are on the crystal's structure and ground state.", "The ground state's two gaps alone don't show whether spin–orbit coupling has inverted the bands."], "caution": "Some of these results are doubtful; see the notes after them.", "values": {"refractive_index_at_589_nm": null, "onset_of_direct_absorption_at_1_per_μm_eV": null}, "structure": {"cell": {"a": 4.057, "c": 22.287}, "sites": [["Hg", "1a", 0, 0, 0], ["Sb", "2d", "1/3", "2/3", 0.1551], ["Sb", "2d", "1/3", "2/3", 0.4163], ["Se", "1b", 0, 0, 0.5], ["Se", "2c", 0, 0, 0.2229], ["Se", "2d", "1/3", "2/3", 0.6525], ["Se", "2d", "1/3", "2/3", 0.9277]], "relaxed_in": "r²SCAN+rVV10", "starting_structure": "a calculated one, made by putting other elements into a structure from the Materials Project or the Crystallography Open Database and relaxing it with the learned potential PET-OMat"}, "ground_state": {"method": "r²SCAN+rVV10", "program": "dft", "energy_above_hull_meV_per_atom": 29, "magnetic_order": "none"}, "notes_on_the_results": {"notes": ["The unshifted direct gap is under 0.15 eV. The dipoles grow as one over that gap, and a shift doesn't shrink them, so the absorption near the edge can be far too high. So none of the figures in these notes is given as a value.", "Optical spectrum by independent particles, in the DFT code with r²SCAN+rVV10, without excitons, local fields, phonons or spin–orbit coupling. Every transition is moved up by 0.19 eV, which makes the least direct gap 0.33 eV, as in HSE06. That is also its band gap.", "The transition across r²SCAN+rVV10's least direct gap, at Γ, is weak: its Kane energy 2|p|²/m is 0.57 eV, as a mean over polarisations (0.00 across c and 1.7 along c). The first one at that point whose mean Kane energy is 1 eV or more lies 0.97 eV higher.", "Averaged over polarisations, absorption reaches 1 per μm (10⁴ cm⁻¹) at 0.73 eV, which is 0.39 eV above the band gap of 0.33 eV, and 10 per μm at 1.12 eV. At 589 nm (2.10 eV) it is 50 per μm. Direct absorption that is under 1 per μm, but can still matter in a thick piece, begins at the least direct gap of 0.33 eV.", "Some polarisation reaches 1 per μm at 0.37 eV, and at 0.77 eV all of them do, a spread of 0.40 eV. By axis, it is first reached at 0.77 eV across c and 0.37 eV along c.", "Up to 7 eV, the mean ε₂, smoothed by 0.1 eV, has a peak of 34 at 3.0 eV.", "With the ions held, the mean permittivity is 24.50 in the static limit, for a long-wave index of 4.95 and a birefringence of 0.291. At 589 nm the mean refractive index is 5.37 (5.63 across c and 4.81 along c), with a birefringence of 0.823. That photon's energy lies above the direct gap, so the index there is the real part of a complex one, and can change fast with the wavelength. The mean index doesn't rise from 656 nm to 486, where it is 5.41 and 4.71, so it has no Abbe number.", "Sunlight (AM1.5G) offers 68.2 mA/cm² above the band gap of 0.33 eV, of which a film 500 nm thick on a mirror, with no reflection at its front, absorbs 61.2. With only the radiative loss of a perfect absorber with that gap, the film's efficiency would be 5.8%.", "The shift exceeds the gap that it corrects, so the strength of the absorption near the edge is uncertain. Local fields would lower the index and the absorption most for light polarised perpendicular to its layers. If p, d or f levels of Hg and Sb form a band edge, spin–orbit coupling mixes them, which can brighten a weak or forbidden transition, though not one that parity forbids, and can shrink the spread between polarisations.", "The remaining notes are on the crystal's structure and ground state.", "In r²SCAN+rVV10, a gap as narrow as this crystal's is often half the real one, or less."], "on_the_method": {"known_error": "Our tests don't cover a spectrum that fails its checks."}}, "run_times": {"this_property": ["HSE06 single point with band energies, 3 runs (12 atoms, 98 k-points): from 46 s (bands at 4 k-points) to 60 s (bands at 7 k-points) on 16 vCPUs, summing to 2.7 min.", "r²SCAN+rVV10 single point with independent-particle optics (12 atoms, 144 k-points, 154 bands, k·p interpolation between the k-points): 91 s on 4 vCPUs (Intel Xeon).", "r²SCAN+rVV10 single point with independent-particle optics (12 atoms, 144 k-points, 1 k-point for the optics, 16 empty bands): 60 s on 4 vCPUs (Intel Xeon).", "Together these used 53 vCPU-minutes."]}}